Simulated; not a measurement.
{"formula": "C12H8Cl2N2O4S", "space_group": "P-1", "property": "relaxed structure and formation energy", "method": {"name": "r²SCAN+rVV10", "program": "dft", "known_error": "On molecular and organic crystals with hydrogen in our tests, none with a Hubbard U, it put 14 formation energies 0.1 eV per atom below their measured enthalpies, and made volumes 5% too small, on average. Its competing phases and elements may have used any of our builds. Put on one zero, their energies agreed within 0.13 meV per atom in nine of ten, but about one magnetic run in fifty ended in another state."}, "notes": ["The hull is built from a list of measured and predicted phases of these elements, in the same method. Most of those were relaxed by a learned potential and then loosely by DFT, which in a few left the potential's cell as it was.", "The formation energy leaves out zero-point energy, which matters with so much hydrogen, and in our tests those of compounds rich in N–H bonds lay 0.06 to 0.19 eV per atom below their measured enthalpies.", "The cohesive energy is relative to free atoms, and not to free molecules.", "An organic compound can lie far above the hull and still keep, since its bonds change only over high barriers.", "The groups are judged by their atoms' distances, and leave out bonds to metals.", "A label such as C1 counts that element's sites, in the structure's order.", "The formation energy is relative to graphite, H₂ molecules, O₂ molecules, N₂ molecules, orthorhombic S₈ and Cl₂ molecules.", "Our list of phases has no other structure of this formula, so none was compared.", "In a crystal of molecules, the gap in r²SCAN+rVV10 was typically 35 to 45% narrower than by G₀W₀ in our tests."], "structure": {"cell": {"a": 7.993, "b": 8.265, "c": 10.519, "alpha": 76.4, "beta": 90.26, "gamma": 86.92}, "sites": [["C", "2i", 0.0189, 0.2269, 0.2026], ["C", "2i", 0.042, 0.9318, 0.7738], ["C", "2i", 0.0364, 0.9454, 0.1738], ["C", "2i", 0.1606, 0.2633, 0.1271], ["C", "2i", 0.1765, 0.9799, 0.0969], ["C", "2i", 0.2372, 0.1376, 0.0752], ["C", "2i", 0.2894, 0.4371, 0.3997], ["C", "2i", 0.3144, 0.3614, 0.5313], ["C", "2i", 0.4063, 0.3997, 0.3115], ["C", "2i", 0.4514, 0.2527, 0.578], ["C", "2i", 0.4349, 0.7805, 0.5132], ["C", "2i", 0.4558, 0.7107, 0.6459], ["H", "2i", -0.0113, 0.8225, 0.1914], ["H", "2i", 0.045, 0.675, 0.7608], ["H", "2i", 0.152, 0.9595, 0.7145], ["H", "2i", 0.1849, 0.5261, 0.3672], ["H", "2i", 0.2397, 0.8863, 0.0547], ["H", "2i", 0.3664, 0.7385, 0.7158], ["H", "2i", 0.47, 0.1986, 0.6815], ["H", "2i", 0.4985, 0.458, 0.1261], ["O", "2i", 0.0918, 0.5694, 0.1333], ["O", "2i", 0.2746, 0.5155, 0.9553], ["O", "2i", 0.3908, 0.1138, 0.8961], ["O", "2i", 0.5031, 0.2306, 0.0371], ["N", "2i", 0.3875, 0.1647, 0.9963], ["N", "2i", 0.3938, 0.4775, 0.1768], ["S", "2i", 0.2238, 0.4723, 0.0895], ["Cl", "2i", 0.1729, 0.4095, 0.6433], ["Cl", "2i", 0.2597, 0.9117, 0.4586]], "relaxed_in": "r²SCAN+rVV10", "before_relaxation": {"source": "a measured one from the Crystallography Open Database", "space_group": "P-1", "cell": {"a": 8.282, "b": 8.344, "c": 10.67, "alpha": 76.73, "beta": 89.3, "gamma": 86.88}, "sites": [["C", "2i", 0.0279, 0.23, 0.2022], ["C", "2i", 0.0305, 0.9268, 0.7718], ["C", "2i", 0.0435, 0.9512, 0.1772], ["C", "2i", 0.1633, 0.265, 0.1256], ["C", "2i", 0.1771, 0.9843, 0.0989], ["C", "2i", 0.2351, 0.1393, 0.0748], ["C", "2i", 0.2871, 0.4337, 0.3956], ["C", "2i", 0.3099, 0.3639, 0.5251], ["C", "2i", 0.4025, 0.3974, 0.3095], ["C", "2i", 0.4425, 0.2626, 0.5718], ["C", "2i", 0.4447, 0.7695, 0.5166], ["C", "2i", 0.463, 0.7058, 0.6468], ["H", "2i", 0.0036, 0.8463, 0.1954], ["H", "2i", 0.0241, 0.688, 0.7636], ["H", "2i", 0.1207, 0.9496, 0.7192], ["H", "2i", 0.1969, 0.5032, 0.3669], ["H", "2i", 0.2271, 0.9027, 0.0631], ["H", "2i", 0.3864, 0.7315, 0.7046], ["H", "2i", 0.4557, 0.2176, 0.6594], ["H", "2i", 0.476, 0.455, 0.133], ["O", "2i", 0.1049, 0.5669, 0.135], ["O", "2i", 0.2802, 0.5125, 0.959], ["O", "2i", 0.3755, 0.1268, 0.8906], ["O", "2i", 0.4977, 0.2178, 0.0345], ["N", "2i", 0.38, 0.1655, 0.9931], ["N", "2i", 0.3917, 0.4689, 0.1755], ["S", "2i", 0.2292, 0.4696, 0.0906], ["Cl", "2i", 0.1681, 0.4101, 0.6346], ["Cl", "2i", 0.2741, 0.8942, 0.4611]]}}, "values": {"formation_energy_eV_per_atom": -0.154, "energy_above_hull_meV_per_atom": 424, "cohesive_energy_eV_per_atom": 4.91, "band_gap_eV": 2.28, "gap_is_direct": false, "least_direct_gap_eV": 2.3, "density_g_per_cm3": 1.71, "volume_Å3_per_atom": 11.63, "magnetic_order": "none", "covalent_groups_of_non_metals_per_formula_unit": {"C12H8Cl2N2O4S": 1}, "dimensions_of_bonding": 0, "is_polar": false, "nearest_neighbours_Å": {"H–N": 1.02, "C–H": 1.08, "O–N": 1.22, "C–C": 1.38, "O–S": 1.43, "C–Cl": 1.73}, "neighbours": {"C1, C2, C3, C5, C7, C10 and C12": "1 H at 1.08 Å and 2 C at 1.38 to 1.39 Å (C–C–C 117 to 121°)", "C4": "2 C at 1.39 and 1.40 Å (118° apart) and 1 S at 1.78 Å", "C6 and C9": "2 C at 1.38 to 1.40 Å and 1 N at 1.41 to 1.46 Å", "C8 and C11": "2 C at 1.38 to 1.39 Å (122 to 123° apart) and 1 Cl at 1.73 to 1.74 Å", "H1, H2, H3, H4, H5, H6 and H7": "1 C at 1.08 Å", "H8": "1 N at 1.02 Å, facing 1 O at 2.01 Å (N–H···O 162°)", "O1 and O2": "1 S at 1.43 to 1.44 Å", "O3 and O4": "1 N at 1.22 Å", "N1": "2 O at 1.22 Å (125° apart) and 1 C at 1.46 Å", "N2": "1 H at 1.02 Å, 1 C at 1.41 Å and 1 S at 1.64 Å (C–N–S 122°)", "S": "2 O at 1.43 and 1.44 Å (120° apart), 1 N at 1.64 Å and 1 C at 1.78 Å", "Cl1 and Cl2": "1 C at 1.73 to 1.74 Å"}, "lowest_mixture_of_other_formulas": [{"formula": "NH4Cl", "space_group": "P-43m", "share_of_atoms": 0.414, "formation_energy_eV_per_atom": -0.706, "structure_is_from": "the Materials Project"}, {"formula": "C", "share_of_atoms": 0.345}, {"formula": "CO2", "space_group": "Pa-3", "share_of_atoms": 0.207, "formation_energy_eV_per_atom": -1.384, "structure_is_from": "the Materials Project"}, {"formula": "S", "share_of_atoms": 0.035}], "energy_above_that_mixture_meV_per_atom": 424}, "measured": ["Measured at an unlisted temperature: a = 8.282 Å, b = 8.344 Å, c = 10.670 Å, α = 76.73°, β = 89.30° and γ = 86.88° (Chaithanya et al., Acta Crystallographica E, 2012; COD 2237051). The relaxed volume is 5.9% smaller. In the measured cell, the relaxed fractional coordinates put every atom but H within 0.19 Å of its measured place, and every H within 0.28 Å. A measured place of H is often rough, above all where it was found with X-rays, which hardly see H and put it too near the atom that it is bonded to."], "notes_on_the_results": {"notes": ["DFT reaches this structure both by itself and after a learned potential has taken the relaxation's first steps. No distortion of lower symmetry was looked for, except any that an order of spins or orbitals brings, so the crystal may be unstable against one.", "Its volume ends 6% smaller than in the measured structure from which it began. The calculation leaves out thermal and zero-point expansion.", "The strongest bonds, judged by their lengths, form separate C₁₂H₈O₄N₂SCl₂ groups, and the shortest contact between those is H–O at 2.01 Å. Between atoms other than H it is O–N at 2.83 Å.", "No moments survive from a start with parallel spins.", "The band gap is indirect, from the zone-boundary point k = (0, 0, 0.5) to the zone-boundary point k = (0, 0.5, 0.5). The least direct gap lies at the zone-boundary point k = (0, 0, 0.5). Here k is in the reciprocal axes of the conventional cell."]}, "run_times": {"relaxation_and_ground_state": ["The learned potential PET-MAD, first guess at the structure, which DFT may not use (58 atoms): 67 s on 4 vCPUs (AMD EPYC).", "r²SCAN+rVV10 single point, 2 runs (58 atoms, 18 k-points, spin-polarised): 18 to 37 s each on 16 vCPUs.", "r²SCAN+rVV10 relaxation, 5 runs (58 atoms): from 8 s (18 k-points, 2 steps) to 47 s (18 k-points, 15 steps) on 16 vCPUs (AMD EPYC), summing to 2.1 min.", "r²SCAN+rVV10 single point with band energies, 2 runs (58 atoms, 18 k-points): 23 s (bands at 46 k-points) and 42 s (bands at 96 k-points) on 16 vCPUs (AMD EPYC).", "Together these used 70 vCPU-minutes."]}}